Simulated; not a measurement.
{"formula": "W3MoSe8", "space_group": "P-6m2", "property": "Seebeck coefficient against doping and temperature", "of": {"carriers": "holes"}, "method": {"name": "Boltzmann equation at a constant relaxation time, on HSE06's bands with spin–orbit coupling, as our own script fitted them to its levels and r²SCAN's", "program": "The DFT code and BoltzTraP2 26.3.1", "known_error": "In our tests on 16 doped crystals with gaps under 1 eV in r²SCAN, it missed 66 measured coefficients by 20 μV/K in the median, and nine in ten by under 70. Our checks add no k-points between the lines that a note describes, so a value can occasionally be off by several times what they show, above all where many bands cross near an edge, as in a supercell."}, "notes": ["Each mass is that of one parabolic band with as many holes and the same conductivity or Seebeck coefficient.", "The values without an axis are for grains of all orientations side by side.", "While one sign of carrier conducts, the coefficient depends on how the relaxation time changes with energy, and not on its length. The second set of values has scattering in proportion to the density of states, which in doped crystals missed measurements by more, nearly always falling short, and sometimes had the wrong sign.", "The highest power factor is sought among the dopings of 10¹⁷ to 10²¹ per cm³ that give the coefficient the carriers' own sign, and leave the Fermi level within 0.5 eV of the gap.", "Doping only moves the Fermi level in the static crystal's bands, which is crude at 10²¹ per cm³. Phonon drag and polarons are left out, and whether the crystal can be so doped or so heated isn't calculated."], "caution": "The crystal's structure or ground state is in some doubt; see the notes after the results.", "values": {"net_doping_per_cm3": [1e+18, 1e+19, 1e+20, 1e+21], "seebeck_coefficient_microvolt_per_K": {"300 K": [520, 327, 156, 29], "600 K": [616, 418, 224, 62], "900 K": [656, 462, 266, 92]}, "seebeck_coefficient_with_scattering_by_density_of_states_microvolt_per_K": {"300 K": [444, 253, 110, 20], "600 K": [558, 362, 181, 36], "900 K": [610, 415, 223, 53]}, "seebeck_coefficient_by_axis_microvolt_per_K": {"a": {"300 K": [526, 331, 156, 30], "600 K": [616, 418, 224, 61], "900 K": [656, 462, 266, 91]}, "c": {"300 K": [425, 235, 154, null], "600 K": [604, 410, 239, null], "900 K": [null, null, null, null]}}, "conductivity_over_relaxation_time_1e18_per_ohm_m_s": {"300 K": [0.032, 0.32, 3.4, 31], "600 K": [0.033, 0.34, 3.4, 31], "900 K": [0.033, 0.33, 3.3, 29]}, "conductivity_over_relaxation_time_by_axis_1e18_per_ohm_m_s": {"a": {"300 K": [0.045, 0.45, 4.9, 46], "600 K": [0.048, 0.49, 4.9, 44], "900 K": [0.048, 0.48, 4.8, 42]}, "c": {"300 K": [0.0051, 0.045, 0.25, null], "600 K": [0.0035, 0.035, 0.33, null], "900 K": [null, null, null, null]}}, "undoped_seebeck_coefficient_microvolt_per_K": {"600 K": -131, "900 K": -27}, "undoped_seebeck_coefficient_with_scattering_by_density_of_states_microvolt_per_K": {"600 K": 103, "900 K": 198}, "undoped_seebeck_coefficient_by_axis_microvolt_per_K": {"a": {"600 K": -93, "900 K": -1}, "c": {"600 K": -677, "900 K": -417}}, "undoped_conductivity_over_relaxation_time_1e18_per_ohm_m_s": {"600 K": 2.5e-05, "900 K": 0.0032}, "undoped_conductivity_over_relaxation_time_by_axis_1e18_per_ohm_m_s": {"a": {"600 K": 3.5e-05, "900 K": 0.0045}, "c": {"600 K": 4.8e-06, "900 K": 0.00058}}, "undoped_carriers_of_each_sign_per_cm3": {"600 K": 340000000000000.0, "900 K": 4.8e+16}, "fermi_level_below_the_valence_band_top_eV": {"300 K": [-0.08, -0.02, 0.06, 0.29], "600 K": [-0.23, -0.11, 0.03, 0.29], "900 K": [-0.39, -0.21, -0.02, 0.27]}, "conductivity_mass_in_electron_masses": {"300 K": [0.89, 0.89, 0.84, 0.9], "600 K": [0.84, 0.84, 0.83, 0.92], "900 K": [0.85, 0.85, 0.85, 0.96]}, "seebeck_mass_in_electron_masses": {"300 K": [1.2, 1.3, 1.4, 0.98], "600 K": [1.3, 1.3, 1.3, 1.1], "900 K": [1.2, 1.2, 1.2, 1.1]}, "highest_power_factor_over_relaxation_time_1e10_W_per_m_K2_s": {"300 K": 8.5, "600 K": 20, "900 K": 31}, "doping_at_that_power_factor_per_cm3": {"300 K": 1e+20, "600 K": 2e+20, "900 K": 4e+20}, "seebeck_coefficient_at_that_power_factor_microvolt_per_K": {"300 K": 130, "600 K": 157, "900 K": 160}, "gap_of_these_bands_eV": 1.3}, "structure": {"cell": {"a": 3.301, "c": 26.271}, "sites": [["W", "1a", 0, 0, 0], ["W", "2h", "1/3", "2/3", 0.2502], ["Mo", "1b", 0, 0, 0.5], ["Se", "2g", 0, 0, 0.1869], ["Se", "2g", 0, 0, 0.3136], ["Se", "2h", "1/3", "2/3", 0.0634], ["Se", "2h", "1/3", "2/3", 0.4369]], "relaxed_in": "r²SCAN+rVV10", "starting_structure": "an ordered model of a disordered alloy, made by putting other elements into a structure from the Materials Project or the Crystallography Open Database and relaxing it with the learned potential PET-OMat"}, "ground_state": {"method": "r²SCAN+rVV10", "program": "dft", "energy_above_hull_meV_per_atom": 1, "magnetic_order": "none"}, "notes_on_the_results": {"notes": ["The bands are r²SCAN's, corrected by a fit to HSE06's own levels at 35 k-points. Near the edges the fit misses a point that is left out of it by about 3 meV, on average.", "The bands have a gap of 1.30 eV, against a gap of 0.99 eV in r²SCAN with spin–orbit coupling.", "The sums count the calculated bands' states within 1.2 eV of the band edges, with BoltzTraP2's limit on the Fermi function's argument (fd._FD_XMAX) set to 60. For the second set, our script finds the mean squared velocity at each energy in bins of 0.005 meV, on up to eight randomly shifted k-meshes.", "BoltzTraP2 interpolated the bands from 207 k-points that symmetry leaves distinct, and misses further points near the edges by about 1 meV. The crystal's lattice planes lie up to 26.3 Å apart, so each k-point near a band edge was put on a line of 16 across the zone, at right angles to those planes. As a check, the sums were repeated with lines of half as many, and with a Fourier series that is smoother from one line to the next, each time with other random shifts. That changes the given tables of Seebeck coefficients and conductivities by 5% or less, with a coefficient's size taken as at least 86 μV/K and at most 500. Any that it changes by over 5%, or doesn't give, is null, as is an axis's coefficient wherever its conductivity is. So is any mass or power factor that rests on one, or itself changes by over 10%, or whose best doping isn't settled.", "The undoped values hang on the gap, and the coefficient above all on the assumption that electrons and holes have the same relaxation time. At 600 and 900 K the two sets disagree even in its sign, so the bands alone don't settle it. At 600 and 900 K they hold only for a perfect crystal, since a real one's defects can outnumber so few carriers. At 300 K so few carriers cross the gap that they aren't given.", "The remaining notes are on the crystal's structure and ground state.", "At its size, the gap in r²SCAN+rVV10 is typically 20 to 40% too narrow, by our tests, and can be under half the real one."]}, "run_times": {"this_property": ["r²SCAN single point, 2 runs (12 atoms): 10 s (49 k-points) and 24 s (242 k-points) on 4 vCPUs (AMD EPYC).", "r²SCAN single point with band energies, 2 runs (12 atoms, 49 k-points): 12 s (bands at 18 k-points) and 25 s (bands at 47 k-points) on 4 vCPUs (AMD EPYC).", "r²SCAN+SOC single point with band energies, 5 runs (12 atoms, 49 k-points): from 17 s (bands at 10 k-points) to 3.5 min (bands at 79 k-points) on 16 vCPUs, summing to 8.4 min.", "r²SCAN+SOC single point with band energies (12 atoms, 49 k-points, bands at 5 k-points): 39 s on 4 vCPUs (AMD EPYC).", "Gaussian-process model of a hybrid's correction to the bands, 3 runs: 1 to 2 s each on 4 vCPUs (AMD EPYC), summing to 5 s.", "HSE06+SOC single point with band energies, 5 runs (12 atoms, 25 k-points, bands at 6 k-points, light settings): 78 s to 1.8 min each on 32 vCPUs (AMD EPYC), summing to 7.3 min.", "BoltzTraP2, band interpolation and Boltzmann transport, 3 runs (12 atoms, 20 bands): from 24 s (115 irreducible k-points) to 76 s (207 irreducible k-points) on 4 vCPUs (AMD EPYC), summing to 2.8 min.", "Together these used 6.5 vCPU-hours."]}}